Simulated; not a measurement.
{"formula": "HfRhIn5", "space_group": "P4/mmm", "property": "orbital make-up of the electronic states", "method": {"name": "r²SCAN, with Löwdin's projections of the states", "program": "our DFT code", "known_error": "In our tests on 61 crystals, our DFT code and VASP agreed within 0.05 eV on a centre and 1 point on a share nine times in ten, but another choice of orbitals often changes a share by 10 to 60% of itself, and typically moves a centre by 0.1 eV, or by 0.3 for an early metal's d and 0.7 for a metal's p."}, "notes": ["Our DFT code projects the states on free atoms' orbitals, made orthogonal by Löwdin's method, and our own script averages over energy, so counts and shares are approximate.", "A shell's centre is the mean energy of the middle 80% of its filled states, over all its element's atoms, and its marks are the means around their 10% and 90% points. Its count includes its share of the bonds, so a formally empty shell has one too.", "Energies are from the Fermi level, and states are counted down to −12 eV, or −17 for Hf 5d, In 5s and In 5p. A shell may have gaps between its marks, so its centre is a mean and needn't be a level. Weight in a distant band can pull a mark far out, and the centre too.", "Densities of states are of both spins, and are converged to about 5%, except beside narrow peaks and in dips. Those at the Fermi level are averaged over about 0.1 eV, so beside a steep edge they take in its tail.", "The rest of the states lies in shells that aren't named, such as most elements' outer s, or in no orbital, as between the atoms. Most metals' empty p shells aren't projected on, so their neighbours' counts and shares take in part of that weight.", "These states are calculated without spin–orbit coupling, which would split Hf 5d and In 5p."], "values": {"filled_shells": {"Hf 5d": {"electrons_per_atom": 3.2, "centre_eV": -2.47, "lower_mark_eV": -6.2, "upper_mark_eV": -0.5}, "Rh 4d": {"electrons_per_atom": 8.5, "centre_eV": -2.72, "lower_mark_eV": -4.4, "upper_mark_eV": -1.3}, "In 5s": {"electrons_per_atom": 1.0, "centre_eV": -6.33, "lower_mark_eV": -9.4, "upper_mark_eV": -2.6}, "In 5p": {"electrons_per_atom": 2.0, "centre_eV": -3.9, "lower_mark_eV": -8.1, "upper_mark_eV": -1.0}}, "states_at_the_fermi_level_per_eV_per_atom": 0.35, "mean_states_per_eV_per_atom_in_ranges_from_the_fermi_level": {"−1.5 to 0 eV": 0.38, "−0.3 to 0 eV": 0.35, "0 to 0.3 eV": 0.37, "0 to 1.5 eV": 0.56}, "shares_at_the_fermi_level_percent": {"In 5p": 35, "Hf 5d": 31, "Rh 4d": 14, "In 5s": 13, "the rest": 7}, "states_at_the_fermi_level_per_eV_per_atom_of_its_element": {"Hf 5d": 0.76, "Rh 4d": 0.36, "In 5s": 0.064, "In 5p": 0.17}}, "structure": {"cell": {"a": 4.563, "c": 7.239}, "sites": [["Hf", "1a", 0, 0, 0], ["Rh", "1b", 0, 0, 0.5], ["In", "1c", 0.5, 0.5, 0], ["In", "4i", 0, 0.5, 0.2932]], "relaxed_in": "r²SCAN", "starting_structure": "a calculated one from the Alexandria database"}, "ground_state": {"method": "r²SCAN", "program": "our DFT code", "energy_above_hull_meV_per_atom": 51, "magnetic_order": "none"}, "notes_on_the_results": {"notes": ["Within 1.5 eV of the Fermi level the density of states, per eV and atom and averaged over about 0.1 eV, is highest (0.79) at +1.00 eV. Within 1.5 eV of the Fermi level it is lowest (0.32) at −0.30 eV."]}, "run_times": {"this_property": ["Our DFT code, r²SCAN single point with density of states (7 atoms, 320 k-points, 2,025-point k-mesh for the density of states): 55 s on 4 vCPUs (Intel Xeon)."]}}